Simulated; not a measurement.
{"material": "amorphous Hf₃₀Zr₂₅Ti₂₃Al₂₂ oxide", "nominal_atomic_percent": {"Al": 7.61, "Hf": 10.38, "O": 65.4, "Ti": 7.96, "Zr": 8.65}, "how_its_cells_were_made": "The learned potential PET-MAD-S 1.6 cooled 6 melts of about 100 atoms (starting temperature 4000 to 4500 K) at 88 to 99 K/ps, with its pressure corrected to DFT's, to 45% of their starting temperature, and then to 300 K in a few ps. VASP, in r²SCAN+rVV10 without spin, then relaxed each glass's atoms and volume at 0 K. Springs kept the hot anions from pairing. So fast a quench leaves more disorder than a real glass has, and the composition may really crystallise or unmix.", "cell": "Number 1 of 5. One cell's values scatter about the glass's.", "atoms_in_the_cell": {"Al": 8, "Hf": 10, "O": 66, "Ti": 8, "Zr": 9}, "structure": {"method": "A learned potential's quench, last relaxed in r²SCAN+rVV10 by our DFT code.", "cubic_cell_side_angstrom": 10.66, "positions_angstrom": {"Al": [[9.02, 7.11, 2.52], [0.94, 4.26, 3.35], [8.04, 1.65, 10.48], [6.06, 1.11, 2.0], [9.53, 8.12, 10.27], [7.17, 9.31, 1.56], [2.82, 5.45, 1.15], [6.21, 3.12, 4.38]], "Hf": [[2.55, 3.83, 8.75], [5.02, 1.13, 9.86], [3.44, 9.09, 1.14], [9.07, 5.03, 5.05], [5.68, 4.41, 10.05], [1.17, 6.29, 6.25], [6.59, 10.5, 7.02], [7.93, 0.44, 4.09], [8.35, 3.93, 2.24], [9.71, 5.04, 8.38]], "O": [[10.15, 9.04, 6.18], [5.03, 6.0, 3.4], [9.45, 5.53, 2.02], [9.9, 3.57, 3.59], [4.79, 10.03, 6.21], [9.26, 6.66, 9.39], [9.5, 1.06, 9.76], [1.99, 7.43, 7.81], [1.55, 3.17, 1.78], [8.81, 3.89, 6.82], [10.0, 8.09, 1.34], [6.57, 7.64, 7.43], [1.62, 8.74, 2.15], [9.56, 0.9, 5.11], [3.46, 0.09, 10.57], [4.49, 7.26, 5.77], [9.05, 7.12, 4.28], [2.26, 10.28, 5.62], [2.96, 10.47, 7.98], [3.86, 1.53, 4.9], [0.43, 5.35, 4.7], [3.77, 8.28, 3.2], [6.32, 10.29, 2.86], [1.64, 2.08, 9.56], [5.5, 8.73, 0.81], [2.21, 8.63, 10.16], [8.04, 1.15, 7.68], [2.98, 2.76, 6.98], [2.08, 5.33, 10.19], [4.4, 4.75, 0.95], [6.83, 2.61, 9.61], [8.8, 10.13, 2.43], [4.58, 3.36, 3.65], [6.84, 1.71, 5.46], [7.44, 4.35, 4.01], [7.35, 7.59, 2.16], [6.78, 0.59, 0.48], [10.1, 3.81, 9.84], [6.88, 4.71, 1.06], [2.03, 3.12, 4.24], [0.38, 0.49, 7.56], [8.95, 2.36, 1.13], [7.05, 2.14, 3.0], [9.83, 6.39, 6.71], [0.55, 10.15, 3.76], [7.96, 8.9, 10.59], [2.25, 5.56, 2.82], [5.83, 10.15, 8.91], [0.7, 0.35, 0.86], [5.53, 3.9, 5.97], [2.1, 7.81, 5.12], [2.97, 5.28, 5.58], [8.14, 9.29, 7.91], [4.31, 7.99, 8.59], [6.69, 4.73, 8.24], [6.0, 6.46, 10.12], [4.68, 1.87, 1.32], [4.23, 2.97, 9.55], [10.47, 9.34, 9.38], [5.3, 1.51, 7.61], [4.01, 5.34, 8.46], [3.15, 0.07, 2.73], [3.6, 7.05, 0.77], [7.47, 9.6, 5.35], [0.99, 4.81, 7.71], [7.37, 6.04, 5.85]], "Ti": [[3.7, 0.95, 6.57], [3.57, 6.63, 4.09], [2.97, 7.04, 9.37], [0.25, 10.53, 5.7], [9.46, 10.61, 8.3], [0.0, 9.77, 2.01], [2.32, 9.4, 3.81], [3.49, 3.53, 5.32]], "Zr": [[1.6, 10.53, 9.44], [8.34, 7.87, 6.16], [0.25, 2.42, 0.34], [6.45, 8.28, 9.35], [5.61, 5.9, 6.84], [3.36, 8.67, 6.76], [7.02, 2.91, 7.33], [5.67, 6.54, 1.52], [3.2, 2.1, 2.76]]}}, "density": {"method": "The volume that VASP's r²SCAN+rVV10 gave after the learned potential's quench.", "known_error": "It was 4% from the measured density (root mean square) in 45 oxide glasses and dense films.", "g_per_cm3": 5.84}, "thermal_conductivity": {"method": "Calculated by the harmonic theory of Allen and Feldman, in r²SCAN+rVV10 without spin, by our plane-wave PAW DFT code. That relaxed the cell's atoms again at its volume, to 0.003 eV/Å, and found its force constants by perturbation theory, at 500 eV and Γ. They were interpolated to 4×4×4 wavevectors, with the long-ranged forces of the Born charges. A mode's diffusivity sums its couplings to the others by the heat flux, and we gave that sum's delta function a Gaussian's standard deviation of 1.2 meV, which is four spacings of the lower half of the modes. The modes have Bose–Einstein statistics, and the structure is frozen at every temperature. Anharmonicity, the long free paths of sound waves, any electrons' heat and a film's interfaces are left out.", "known_error": "It usually reads low, and it failed its check on films. For about 55 bulk oxide glasses at room temperature, it gave a median 0.8 of the measured value, and 0.65 to 1.1 for eight in ten. About a quarter of those were measured as diffusivities, which we multiplied by our own heat capacities. For 19 oxide and nitride films the median was 0.8 too, but that range was 0.5 to 1.6, and it predicted the changes between one laboratory's films no better than assuming none. In–Zn and In–Ga–Zn oxides read 0.45 to 0.75, and no oxide of Hf or Zr could be checked. Other temperatures are nearly unchecked, and the cold values can be much lower still, as Si₃N₄'s was at 100 K.", "at_300_k_w_per_m_k": 0.916, "along_x_y_and_z_at_300_k_w_per_m_k": [0.839, 0.972, 0.938], "by_temperature_w_per_m_k": {"100 K": 0.401, "150 K": 0.589, "200 K": 0.733, "250 K": 0.839, "300 K": 0.916, "400 K": 1.01, "500 K": 1.07, "600 K": 1.1}}, "dielectric_response": {"method": "Perturbation theory in r²SCAN+rVV10 by our DFT code, on a shifted 2×2×2 mesh, with the ions' part from the harmonic modes at Γ. One soft mode can dominate that part in a cell.", "known_error": "These weren't themselves checked against measurements. In 356 oxide cells both constants were a median 2% above those of a method in VASP, whose static constant erred by about 25% against measured oxides. That one was 1.6 to 1.8 times too high for five of nine films with much La or Zr, and only 0.4 to 0.6 of the four highest measured constants, those of Nb₂O₅, SrTa₂O₆, LaLuO₃ and a bismuth borate.", "electronic_dielectric_constant": 4.35, "static_dielectric_constant": 19.5, "mean_born_charges_e": {"Al": 3.02, "Hf": 5.03, "O": -2.41, "Ti": 4.68, "Zr": 5.27}}, "notes_on_the_results": {"remarks": ["One melt gave no relaxation. The relaxation stalled."]}, "run_times": ["r²SCAN+rVV10 relaxation, perturbation theory with a field and Allen–Feldman sums in our DFT code (101 atoms): 688 s on 16 vCPUs (AMD EPYC)."]}